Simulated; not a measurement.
{"formula": "LiYPdGe", "space_group": "F-43m", "property": "relaxed structure and formation energy", "method": {"name": "r²SCAN", "program": "dft", "known_error": "On alloys and other crystals with few anions or none in our tests, it missed measured formation enthalpies by 0.05 eV per atom and volumes by 1.5% on average. Its competing phases and elements may have used any of our builds. Put on one zero, their energies agreed within 0.13 meV per atom in nine of ten, but about one magnetic run in fifty ended in another state."}, "notes": ["A learned potential took the relaxation's first steps, and DFT finished it. No distortion of lower symmetry was looked for, except any that an order of spins or orbitals brings, so the crystal may be unstable against one.", "The hull is built from a list of measured and predicted phases of these elements, in the same method. Most of those were relaxed by a learned potential and then loosely by DFT, which in a few left the potential's cell as it was.", "In our tests the cohesive energies of 22 transition metals missed by 0.4 eV per atom on average, and a compound carries its elements' errors in proportion.", "Our list of phases has no other structure of this formula, so none was compared.", "In an intermetallic compound, boride, carbide or silicide of a transition metal, the gap in r²SCAN can be too wide as well as too narrow."], "caution": "Some of these results are doubtful; see the notes after them.", "structure": {"cell": {"a": 6.496}, "sites": [["Li", "4a", 0, 0, 0], ["Y", "4c", 0.25, 0.25, 0.25], ["Pd", "4b", 0.5, 0.5, 0.5], ["Ge", "4d", 0.75, 0.75, 0.75]], "relaxed_in": "r²SCAN", "before_relaxation": {"source": "a calculated one from the Open Quantum Materials Database", "space_group": "F-43m", "cell": {"a": 6.536}, "sites": [["Li", "4a", 0, 0, 0], ["Y", "4c", 0.25, 0.25, 0.25], ["Pd", "4b", 0.5, 0.5, 0.5], ["Ge", "4d", 0.75, 0.75, 0.75]]}}, "values": {"formation_energy_eV_per_atom": -0.767, "energy_above_hull_meV_per_atom": 55, "cohesive_energy_eV_per_atom": 4.19, "band_gap_eV": 0.52, "gap_is_direct": false, "least_direct_gap_eV": 0.97, "density_g_per_cm3": 6.66, "volume_Å3_per_atom": 17.13, "magnetic_order": "none", "dimensions_of_bonding": 3, "is_polar": false, "nearest_neighbours_Å": {"Li–Y": 2.81, "Pd–Ge": 2.81, "Y–Pd": 2.81}, "neighbours": {"Li": "4 Y at 2.81 Å, 4 Ge at 2.81 Å and 6 Pd at 3.25 Å", "Y": "4 Li at 2.81 Å, 4 Pd at 2.81 Å and 6 Ge at 3.25 Å", "Pd": "4 Y at 2.81 Å, 4 Ge at 2.81 Å and 6 Li at 3.25 Å", "Ge": "4 Pd at 2.81 Å, 4 Li at 2.81 Å and 6 Y at 3.25 Å"}, "lowest_mixture_of_other_formulas": [{"formula": "YPdGe", "space_group": "Pmmn", "share_of_atoms": 0.321, "formation_energy_eV_per_atom": -1.053, "structure_is_by_analogy": true}, {"formula": "Li3PdGe", "space_group": "R3m", "share_of_atoms": 0.268, "formation_energy_eV_per_atom": -0.488, "structure_is_from": "our own calculations"}, {"formula": "LiYGe", "space_group": "P-62m", "share_of_atoms": 0.268, "formation_energy_eV_per_atom": -0.82, "structure_is_from": "the Materials Project"}, {"formula": "Y3Pd5", "space_group": "Cmcm", "share_of_atoms": 0.143, "formation_energy_eV_per_atom": -0.93, "structure_is_from": "Alexandria"}], "energy_above_that_mixture_meV_per_atom": 55}, "notes_on_the_results": {"notes": ["With a gap as narrow as this crystal's, r²SCAN can put the wrong valley lowest, as it does in Ge.", "The formation energy is relative to bcc Li, hcp Y (ferromagnetic in r²SCAN, unlike the real metal; the moments lower that metal by about 40 meV per Y atom), fcc Pd (ferromagnetic in r²SCAN, unlike the real metal; the moments lower that metal by about 10 meV per Pd atom) and diamond Ge.", "No moments survive from a start with parallel spins.", "The band gap is indirect, from a point near k = (0.21, 0.21, 0) to a point near k = (0.4, 0, 0). At their nearest, the two edges' k-points lie 0.27 Å⁻¹ apart. The least direct gap lies at a point near k = (0.22, 0.11, 0). Here k is in the reciprocal axes of the conventional cell."]}, "run_times": {"relaxation_and_ground_state": ["The learned potential PET-MAD, first guess at the structure, which DFT may not use (4 atoms): 7 s on 4 vCPUs (AMD EPYC).", "r²SCAN single point, 2 runs (4 atoms): 7 s (8×8×8 k-mesh) and 8 s (5×5×5 k-mesh, spin-polarised) on 4 vCPUs (Intel Xeon).", "r²SCAN relaxation (4 atoms, 7×7×7 k-mesh, 5 steps): 10 s on 4 vCPUs (Intel Xeon).", "r²SCAN single point with band energies, 4 runs (4 atoms, 7×7×7 k-mesh): from 7 s (bands at 20 k-points) to 10 s (bands at 73 k-points) on 4 vCPUs (Intel Xeon), summing to 32 s.", "Together these used 4.3 vCPU-minutes."]}}